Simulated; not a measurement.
{"formula": "CaPd3Cu8", "space_group": "P3m1", "property": "orbital make-up of the electronic states", "method": {"name": "r²SCAN, with Löwdin's projections of the states", "program": "our DFT code", "known_error": "In our tests on 61 crystals, our DFT code and VASP agreed within 0.05 eV on a centre and 1 point on a share nine times in ten, but another choice of orbitals often changes a share by 10 to 60% of itself, and typically moves a centre by 0.1 eV, or by 0.3 for an early metal's d and 0.7 for a metal's p."}, "notes": ["Our DFT code projects the states on free atoms' orbitals, made orthogonal by Löwdin's method, and our own script averages over energy, so counts and shares are approximate.", "A shell's centre is the mean energy of the middle 80% of its filled states, over all its element's atoms, and its marks are the means around their 10% and 90% points. Its count includes its share of the bonds, so a formally empty shell has one too.", "Energies are from the Fermi level, and states are counted down to −12 eV. A shell may have gaps between its marks, so its centre is a mean and needn't be a level. Weight in a distant band can pull a mark far out, and the centre too.", "Densities of states are of both spins, and are converged to about 5%, except beside narrow peaks and in dips. Those at the Fermi level are averaged over about 0.1 eV, so beside a steep edge they take in its tail.", "The empty d shell of Ca is projected on for the shares, and not for the counts.", "The d shell of Ca is wide enough to take in part of the neighbours' states, so its weight at the Fermi level can be too high."], "caution": "Some of these results are doubtful; see the notes after them.", "structure": {"cell": {"a": 4.855, "c": 7.922}, "sites": [["Ca", "1a", 0, 0, 0], ["Pd", "1a", 0, 0, 0.3821], ["Pd", "1b", "1/3", "2/3", 0.4987], ["Pd", "1b", "1/3", "2/3", 0.8597], ["Cu", "1c", "2/3", "1/3", 0.4325], ["Cu", "1c", "2/3", "1/3", 0.9329], ["Cu", "3d", 0.4968, 0.5032, 0.1941], ["Cu", "3d", 0.8348, 0.1652, 0.6756]], "relaxed_in": "r²SCAN", "starting_structure": "a calculated one from the Alexandria database"}, "values": {"filled_shells": {"Pd 4d": {"electrons_per_atom": 9.5, "centre_eV": -2.53, "lower_mark_eV": -4.4, "upper_mark_eV": -1.1}, "Cu 3d": {"electrons_per_atom": 9.8, "centre_eV": -2.89, "lower_mark_eV": -4.3, "upper_mark_eV": -1.6}}, "states_at_the_fermi_level_per_eV_per_atom": 0.34, "mean_states_per_eV_per_atom_in_ranges_from_the_fermi_level": {"−1.5 to 0 eV": 0.87, "−0.3 to 0 eV": 0.38, "0 to 0.3 eV": 0.33, "0 to 1.5 eV": 0.32}, "shares_at_the_fermi_level_percent": {"Pd 4d": 22, "Cu 3d": 19, "Ca 3d": 7, "the rest": 52}, "states_at_the_fermi_level_per_eV_per_atom_of_its_element": {"Ca 3d": 0.29, "Pd 4d": 0.3, "Cu 3d": 0.099}}, "ground_state": {"method": "r²SCAN", "program": "our DFT code", "energy_above_hull_meV_per_atom": 87, "magnetic_order": "none"}, "notes_on_the_results": {"notes": ["Within 1.5 eV of the Fermi level the density of states, per eV and atom and averaged over about 0.1 eV, is highest (2.77) at the lower end of that range. Within 1.5 eV of the Fermi level it is lowest (0.24) at +0.90 eV.", "The rest of the states lies in shells that aren't named, such as most elements' outer s, or in no orbital, as between the atoms. At the Fermi level it is so large that the named shells are a poor description. Most metals' empty p shells aren't projected on, so their neighbours' counts and shares take in part of that weight."]}, "run_times": {"this_property": ["Our DFT code, r²SCAN single point with density of states, 2 runs (12 atoms, 405 k-points, 2,304-point k-mesh for the density of states): 56 to 63 s each on 16 vCPUs (Intel Xeon).", "Of these, the runs added for the analysis of the shells (methods run: r²SCAN) used 17 vCPU-minutes.", "Of these, the runs added for the analysis of the Fermi level (methods run: r²SCAN) used 15 vCPU-minutes.", "A calculation may also rest on runs that weren't added for it."]}}